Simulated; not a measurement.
{"formula": "Sm", "space_group": "Fm-3m", "property": "surface energy and work function", "of": {"face": "(1 1 0)", "termination": "Sm, with Sm at 1.82 Å beneath it as cut"}, "method": {"name": "r²SCAN on a slab", "program": "our DFT code", "known_error": "In our r²SCAN tests, work functions were 0.2 eV too low on average and up to 0.7 (37 faces of 16 crystals), and five elements' mean surface energies within 21% of measurement; compounds' are untested."}, "notes": ["The surface stress is rough: in our test on one face of a metal, it went from 0.8 to 1.9 N/m with the mesh and the thickness.", "The cut breaks 32.2 Sm–Sm (3.63 Å) bonds per nm², for the two new faces together.", "The slab is bare and stoichiometric. A learned potential (PET-OMat) chose its cut and starting positions, from which r²SCAN relaxed it. A reconstruction may have been missed, and no other thickness was tried.", "The remaining notes are on the crystal's structure and ground state.", "Sm is calculated as trivalent, with its 4f electrons held in the core, so their moment and levels are left out. Its PAW file is pslibrary's, regenerated with an added f projector that was set by agreement with VASP."], "values": {"surface_energy_J_per_m2": 1.02, "work_function_eV": 2.96, "tensile_surface_stress_averaged_over_directions_N_per_m": 1.1, "outer_atoms_move_out_from_slab_middle_A": {"Sm": -0.09}}, "measured": ["Measured on Sm (rhombohedral, R-3m): work function 2.7 eV."], "structure": {"cell": {"a": 5.133}, "sites": [["Sm", "4a", 0, 0, 0]], "relaxed_in": "r²SCAN", "starting_structure": "a calculated one from the Open Quantum Materials Database", "slab": {"atoms": 9, "thickness_A": 16.3, "surface_cell": {"a": 3.63, "b": 5.13, "gamma": 90.0}}}, "ground_state": {"method": "r²SCAN", "program": "our DFT code", "energy_above_hull_meV_per_atom": 15, "magnetic_order_without_4f_moments": "none"}, "notes_on_the_results": {"notes": ["Another cut of this face gives 1.0 J/m².", "The remaining notes are on the crystal's structure and ground state.", "The crystal lies 15 meV per atom above another structure of this formula, a measured one (COD 1540173) in space group P6_3/mmc."]}, "run_times": {"this_property": ["The learned potential PET-OMat, first guess at the structure, which DFT may not use (1 atom): 7 s on 4 vCPUs (AMD EPYC).", "The learned potential PET-OMat, screening and relaxations of candidate slabs, 3 runs (at most 112 atoms): from 12 s (1 face) to 28 s (7 faces) on 16 vCPUs (AMD EPYC), summing to 58 s.", "Our DFT code, r²SCAN relaxation in a fixed cell, 2 runs (100 k-points, cell with vacuum): 13 s (5 atoms, 3 steps) and 25 s (6 atoms, 5 steps) on 4 vCPUs (Intel Xeon).", "Our DFT code, r²SCAN relaxation in a fixed cell, 2 runs (cell with vacuum): 21 s (9 atoms, 80 k-points, 4 steps) and 28 s (18 atoms, 40 k-points, 7 steps) on 16 vCPUs.", "Our DFT code, r²SCAN single point, 7 runs: from 16 s (5 atoms, 225 k-points, cell with vacuum) to 68 s (9 atoms, 165 k-points, cell with vacuum) on 4 vCPUs (Intel Xeon), summing to 4.3 min.", "Our DFT code, r²SCAN single point (18 atoms, 90 k-points, cell with vacuum): 24 s on 16 vCPUs (AMD EPYC).", "Together these used 55 vCPU-minutes.", "These runs were for 4 cuts of its faces together."]}}